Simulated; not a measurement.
{"formula": "BaSi2", "space_group": "Pnma", "property": "point defect", "of": {"defect": "P on Si's site", "site": ["Si", "4c", 0.1981, 0.25, 0.4668]}, "method": {"name": "HSE06 supercell at one k-point, with the atoms held where r²SCAN left them after a search in PBEsol, and corrected for its size", "program": "VASP 6.6.1, with our DFT code for the band gap and the permittivities, and pydefect 0.10.1 for the correction", "known_error": "Twenty donors' levels were 0.13 eV from measured ones on average, but the eight deeper than 0.1 eV were 0.3 off and the worst 1.2."}, "notes": ["Charges from +1 to −1 were calculated, in a supercell of 48 atoms whose images lie 11.3 Å apart. There, at one mean-value k-point, away from Γ, VASP relaxed twelve defect structures with PBEsol, and then, with r²SCAN, the best at each charge that the defect held. A relaxation stops, often at its first step in the second functional, once it is predicted to gain under 4 meV more in the first or 8 meV in the second, and that gain is counted. One that runs out of steps may have up to 50 meV left. The size correction (after Kumagai and Oba) uses a static permittivity of 16.7 to 17.9 by axis. Of three sites it is on the one that is lowest at a charge of +1, by 0.02 and 0.06 eV in PBEsol. Its other charges were started only there, and on another site its levels may differ.", "Only the nearest neighbours are listed, so longer bonds may be left out."], "caution": "Some of these results are doubtful; see the notes after them.", "structure": {"cell": {"a": 9.019, "b": 6.762, "c": 11.604}, "sites": [["Ba", "4c", 0.0142, 0.25, 0.1922], ["Ba", "4c", 0.3418, 0.25, 0.9047], ["Si", "4c", 0.1981, 0.25, 0.4668], ["Si", "4c", 0.4141, 0.25, 0.5897], ["Si", "8d", 0.1948, 0.0733, 0.6446]], "relaxed_in": "r²SCAN", "starting_structure": "a measured one from the Crystallography Open Database"}, "values": {"host_band_gap_eV": 1.28, "stable_charges": [1, 0], "transition_levels": [{"charges": "+1/0", "above_valence_band_eV": null, "below_conduction_band_eV": null}]}, "ground_state": {"method": "r²SCAN", "program": "our DFT code", "energy_above_hull_meV_per_atom": 0, "magnetic_order": "none"}, "notes_on_the_results": {"notes": ["VASP then ran HSE06 on three of the defect's structures and on the perfect cell, with the atoms held. Those are the states that were stable in r²SCAN or might become so, and the hybrid hasn't tested any other charge. The valence-band top is the perfect cell's highest level, moved by r²SCAN's step from its k-point to the true top, and the gap of 1.3 eV is HSE06's by our DFT code.", "A carrier is widely spread in the hybrid. In so small a cell its exchange with itself and the size correction then make its level too deep, so that isn't settled.", "As the Fermi level rises through the gap, the defect's charge goes from +1 to 0. (+1/0) isn't settled, and came out 1.20 eV above the valence-band top and 0.09 eV below the conduction-band bottom. No negative state was found to be stable in the gap (though the crossing (0/−1) lies only 0.17 eV inside the conduction band).", "Counting from the valence-band top, the study from r²SCAN's energies, in the same gap, has (+1/0) not settled.", "At a charge of +1, it has 3 Si at 2.30 to 2.35 Å, where Si had 3 Si at 2.38 to 2.42 Å. At a charge of 0, with one unpaired electron, it has 3 Si at 2.30 to 2.36 Å, where Si had 3 Si at 2.38 to 2.42 Å.", "At a charge of 0 a carrier has a wide orbital, which in so small a cell gains up to 0.09 eV too much by exchange with itself, so it may be bound that much less. At a charge of 0 the structure wasn't relaxed in the hybrid, and may spread the electron too far in so polar a crystal, so its level may be deeper.", "The remaining notes are on the crystal's structure and ground state.", "The crystal's relaxation moved far from the starting structure.", "At its size, the gap in r²SCAN is typically 20 to 40% too narrow, by our tests, and can be under half the real one."]}, "run_times": {"this_property": ["Our DFT code, r²SCAN single point (24 atoms, 18 k-points): 18 s on 4 vCPUs (AMD EPYC).", "Our DFT code, HSE06 single point with band energies (24 atoms, 18 k-points, bands at 2 k-points): 2.4 min on 32 vCPUs (AMD EPYC).", "Our DFT code, r²SCAN single point with band energies (24 atoms, 32 k-points, bands at 4 k-points): 31 s on 4 vCPUs (AMD EPYC).", "Our DFT code, r²SCAN DFPT Γ-point phonons, permittivity and Born charges with their ground state (24 atoms, 36 k-points, further k-points of its own for the field's response): 2.4 min on 16 vCPUs (AMD EPYC).", "pydefect, finite-size charge corrections, 19 runs: 2 to 3 s each on 4 vCPUs (AMD EPYC), summing to 44 s.", "Its runs, timed or not, include those on the perfect crystal, and the semilocal search for the defect's structures."]}}